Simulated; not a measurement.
{"formula": "AgCd2GaS4", "space_group": "I-42m", "property": "spin–orbit splittings at the band edges", "method": {"name": "r²SCAN with spin–orbit coupling", "program": "dft", "known_error": "In our tests on 11 semiconductors with no atom heavier than tellurium, r²SCAN's split-off energies were typically 5% under the measured ones (in Carrier and Wei, arXiv:cond-mat/0403409), while its gaps are usually too narrow, and its spin splittings have had only one test against measurement (Sakano et al., arXiv:1205.3005)."}, "notes": ["The bands, and so the gap, were made self-consistent with spin–orbit coupling, with no atom moved.", "The remaining notes are on the crystal's structure and ground state.", "r²SCAN puts Cu's and Ag's filled d levels too high, so such a compound's gap is typically 0.6 to 1.1 eV too narrow, and can close."], "structure": {"cell": {"a": 5.829, "c": 11.036}, "sites": [["Ag", "2a", 0, 0, 0], ["Cd", "4d", 0, 0.5, 0.25], ["Ga", "2b", 0, 0, 0.5], ["S", "8i", 0.2292, 0.2292, 0.3834]], "relaxed_in": "r²SCAN", "starting_structure": "a calculated one from the Alexandria database"}, "values": {"r²SCAN_gap_without_the_coupling_eV": 1.45, "r²SCAN_gap_with_the_coupling_eV": 1.44, "valence_top_at": "Γ", "conduction_bottom_at": "Γ", "valence_spin_splitting_meV": 2, "valence_spin_splitting_coefficient_α_eV_Å": 0.05, "conduction_spin_splitting_meV": 0, "conduction_spin_splitting_coefficient_α_eV_Å": "under 0.05"}, "measured": ["Measured on Cd2GaAgS4 (Pmn21): band gap 2.28 eV (single crystal, 297 K, optical absorption edge).", "Measured on AgCd2GaS4 (orthorhombic): optical gap 2.15 eV (300 K, n-type)."], "ground_state": {"method": "r²SCAN", "program": "dft", "energy_above_hull_meV_per_atom": 1, "magnetic_order": "none"}, "notes_on_the_results": {"notes": ["Without the coupling, the valence edge at Γ has three levels within 213 meV. With it, the second pair of levels there lies 213 meV lower than the first, and the third 218 meV lower. The closest fit to one threefold level has a split-off energy of 8.1 meV. That doesn't count as a value, since unrelated levels can fit so small an energy by chance.", "Without the coupling, the conduction edge isn't a threefold level that lies clear of the other bands, so it gets no split-off energy.", "Spins at the valence edge: the band's two branches lie 1.7 meV apart. The edge lies 0.016 Å⁻¹ from Γ, where time reversal makes them meet, and under 1 meV higher than the band there. Near Γ they part by 2αk, with a linear coefficient α of 0.05 eV Å across [0 0 1] and next to nothing along it. The spins turn the opposite way to k as k goes round the point, in Dresselhaus's pattern. Their component along any one axis makes up at most 50% of their squared length, with each direction of k weighted by its splitting squared. By the same measure, Rashba's pattern makes up 0%.", "Spins at the conduction edge: the band's two branches lie within 1 meV of each other. Near Γ they have no splitting that is linear in k, or one with a coefficient under 0.05 eV Å."]}, "run_times": {"this_property": ["r²SCAN+SOC single point with band energies (8 atoms, 75 k-points, with a search for the band edges over many further k-points): 21 s on 16 vCPUs (AMD EPYC)."]}}